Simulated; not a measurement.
{"formula": "Y2CoPdC", "space_group": "P4/mmm", "property": "relaxed structure and formation energy", "method": {"name": "r²SCAN", "program": "dft", "known_error": "On magnetic metals in our tests, it missed measured formation enthalpies by 0.08 eV per atom and volumes by 2% on average. Its competing phases and elements may have used any of our builds. Put on one zero, their energies agreed within 0.13 meV per atom in nine of ten, but about one magnetic run in fifty ended in another state."}, "notes": ["A learned potential took the relaxation's first steps, and DFT finished it. No distortion of lower symmetry was looked for, except any that an order of spins or orbitals brings, so the crystal may be unstable against one.", "The hull is built from a list of measured and predicted phases of these elements, in the same method. Most of those were relaxed by a learned potential and then loosely by DFT, which in a few left the potential's cell as it was.", "In our tests the cohesive energies of 22 transition metals missed by 0.4 eV per atom on average, and a compound carries its elements' errors in proportion.", "The states at the Fermi level are averaged over about 0.1 eV.", "Our list of phases has no other structure of this formula, so none was compared.", "r²SCAN puts the magnetic metals Cr, Fe and Co too low in energy beside many of their compounds, so one that has been made can seem unstable, most of all where that element is among its competing phases. In our tests, the formation energies of CoSb, Co₂P, Zr₂Co, HfCo₂, FeGe, FeSi and Cr₃Si lay about 0.1 to 0.2 eV per atom above measured ones, but those of Pt's alloys with Cr or Fe (CrPt₃, FePt, FePt₃ and Fe₃Pt) lay about as far below.", "r²SCAN can give a metal moments that are too large, or that the real one lacks, and can choose the wrong order."], "structure": {"cell": {"a": 4.965, "c": 3.597}, "sites": [["Y", "2e", 0, 0.5, 0.5], ["Co", "1a", 0, 0, 0], ["Pd", "1c", 0.5, 0.5, 0], ["C", "1b", 0, 0, 0.5]], "relaxed_in": "r²SCAN", "before_relaxation": {"source": "a calculated one from the Open Quantum Materials Database", "space_group": "P4/mmm", "cell": {"a": 4.981, "c": 3.601}, "sites": [["Y", "2e", 0, 0.5, 0.5], ["Co", "1a", 0, 0, 0], ["Pd", "1c", 0.5, 0.5, 0], ["C", "1b", 0, 0, 0.5]]}}, "values": {"formation_energy_eV_per_atom": -0.57, "energy_above_hull_meV_per_atom": 21, "cohesive_energy_eV_per_atom": 5.51, "band_gap_eV": 0.0, "states_at_fermi_level_per_eV_per_atom": 0.33, "unenhanced_sommerfeld_coefficient_mJ_per_K2_per_mol_of_atoms": 0.79, "density_g_per_cm3": 6.65, "volume_Å3_per_atom": 17.74, "magnetic_order": "antiferromagnetic", "kind_of_order_is_decided_in_this_method": true, "net_moment_μB_per_formula_unit": 0.0, "dimensions_of_bonding": 3, "is_polar": false, "nearest_neighbours_Å": {"Co–C": 1.8, "Y–C": 2.48, "Y–Pd": 3.07}, "neighbours": {"Y": "2 C at 2.48 Å (180° apart), 4 Co at 3.07 Å, 4 Pd at 3.07 Å and 6 Y (4 at 3.51 and 2 at 3.60 Å)", "Co": "2 C at 1.80 Å (180° apart), 8 Y at 3.07 Å and 4 Pd at 3.51 Å", "Pd": "8 Y at 3.07 Å, 4 Co at 3.51 Å and 2 Pd at 3.60 Å", "C": "2 Co at 1.80 Å (180° apart) and 4 Y at 2.48 Å [CCo₂Y₄ octahedron]"}, "shortest_distances_of_other_pairs_Å": {"Co–Co": 3.6}, "lowest_mixture_of_other_formulas": [{"formula": "YCoC", "space_group": "P4_2/mmc", "share_of_atoms": 0.6, "formation_energy_eV_per_atom": -0.37, "structure_is_from": "the Materials Project"}, {"formula": "YPd", "space_group": "Cmcm", "share_of_atoms": 0.4, "formation_energy_eV_per_atom": -0.921, "structure_is_from": "the Materials Project"}], "energy_above_that_mixture_meV_per_atom": 21}, "notes_on_the_results": {"notes": ["The formation energy is relative to hcp Y (ferromagnetic in r²SCAN, unlike the real metal; the moments lower that metal by about 40 meV per Y atom), ferromagnetic fcc Co (lower in r²SCAN than its usual form), fcc Pd (ferromagnetic in r²SCAN, unlike the real metal; the moments lower that metal by about 10 meV per Pd atom) and graphite."]}, "run_times": {"relaxation_and_ground_state": ["The learned potential PET-OMat, first guess at the structure, which DFT may not use (5 atoms): 11 s on 4 vCPUs (AMD EPYC).", "r²SCAN single point, 13 runs: from 5 s (5 atoms, 350 k-points, light settings) to 66 s (10 atoms, 490 k-points, spin-polarised) on 4 vCPUs, summing to 3.2 min.", "r²SCAN single point (20 atoms, 96 k-points, spin-polarised, light settings): 13 s on 16 vCPUs (AMD EPYC).", "r²SCAN relaxation, 2 runs (5 atoms, 432 k-points): 14 s (5 steps) and 15 s (4 steps) on 4 vCPUs (AMD EPYC).", "r²SCAN relaxation (10 atoms, 216 k-points, spin-polarised, 5 steps): 15 s on 16 vCPUs (AMD EPYC).", "r²SCAN single point with band energies (10 atoms, 490 k-points, bands at 144 k-points, spin-polarised): 15 s on 16 vCPUs (AMD EPYC).", "Together these used 27 vCPU-minutes."]}}